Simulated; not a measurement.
{"formula": "LiBC", "space_group": "P6_3/mmc", "property": "band gap under pressure", "method": {"name": "r²SCAN, from cells of slightly less and more volume with the shape and atoms relaxed, at 0 K", "program": "dft", "known_error": "In our tests of r²SCAN on nine mostly stiff crystals without moments, the gap's dE/d ln V was on average 1.0 eV from the measured one and its dE/dP 7 meV per GPa, though a soft crystal's error per GPa can be many times that."}, "caution": "Some of these results are doubtful; see the notes after them.", "structure": {"cell": {"a": 2.74, "c": 7.003}, "sites": [["Li", "2a", 0, 0, 0], ["B", "2c", "1/3", "2/3", 0.25], ["C", "2d", "1/3", "2/3", 0.75]], "relaxed_in": "r²SCAN", "starting_structure": "a calculated one from the Materials Project"}, "values": {"gap_slope_with_pressure_meV_per_GPa": -2.2, "gap_slope_with_log_volume_eV": 0.28, "least_direct_gap_slope_with_log_volume_eV": -0.6, "hydrostatic_bulk_modulus_GPa": 129}, "ground_state": {"method": "r²SCAN", "program": "dft", "energy_above_hull_meV_per_atom": 0, "band_gap_eV": 1.09, "magnetic_order": "none"}, "notes_on_the_results": {"notes": ["With 2% less and more volume (steps of 0.02 in ln V), and the shape and atoms relaxed, the pressure changes by +2.67 and −2.49 GPa, which is a bulk modulus of 129 GPa. Each 1% of volume changes a by 0.18% and c by 0.64%.", "The r²SCAN gap changes by −5 meV when squeezed and by +6 meV when stretched, so dE/d ln V is 0.28 eV and dE/dP is −2.2 meV per GPa.", "The least direct gap changes by +12 meV when squeezed and by −12 meV when stretched, so its dE/d ln V is −0.60 eV and its dE/dP is 4.7 meV per GPa.", "A slope of under 1 eV in the volume is within the method's error, so even its sign is unsure.", "The remaining notes are on the crystal's structure and ground state.", "At its size, the gap in r²SCAN is typically 20 to 40% too narrow, by our tests, and can be under half the real one."]}, "run_times": {"this_property": ["r²SCAN relaxation in a fixed cell, 5 runs (6 atoms, 1,176 k-points, 1 step): 6 to 7 s each on 4 vCPUs (AMD EPYC), summing to 34 s.", "r²SCAN single point with band energies, 3 runs (6 atoms, 324 k-points): from 4 s (bands at 74 k-points) to 4 s (bands at 65 k-points) on 4 vCPUs (AMD EPYC), summing to 12 s.", "Together these used 3.1 vCPU-minutes."]}}